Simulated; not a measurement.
{"formula": "CsYMgS3", "space_group": "Cmcm", "property": "effective masses", "method": {"name": "r²SCAN+rVV10 without spin–orbit coupling or phonons, as the bare bands' conductivity masses, averaged over each edge's carriers at 300 K", "program": "The DFT code and BoltzTraP2 26.3.1", "known_error": "We have no test on bands as narrow as its holes', whose masses depend strongly on the functional, and whose real carriers often hop as small polarons, while in our tests the electrons' masses of 12 semiconductors were 8% off HSE06's."}, "notes": ["A carrier's mass is the harmonic mean over directions.", "The distance to the next band is the least at one k-point, among the states within 0.1 eV of the edge.", "Coordinates of k are in the reciprocal axes of the conventional cell.", "The remaining notes are on the crystal's structure and ground state.", "The gap in r²SCAN+rVV10 is typically 20 to 30% too narrow, by our tests."], "caution": "Some of these results are doubtful; see the notes after them.", "values": {"electron_mass_mₑ": 0.82, "electron_masses_by_direction_mₑ": {"along c": 0.53, "along a": 0.59, "along b": 13}, "electron_density_of_states_mass_mₑ": 2.2, "effective_density_of_conduction_states_at_300_K_per_cm3": 8.3e+19, "conduction_bottom_at": "zone-boundary point k = (0.5, 0.5, 0)", "distance_to_the_next_conduction_band_eV": 0.28, "hole_mass_mₑ": 3.1, "hole_masses_by_direction_mₑ": {"along a": 2.0, "along b": 2.7, "along c": 12}, "hole_density_of_states_mass_mₑ": 6.6, "effective_density_of_valence_states_at_300_K_per_cm3": 4.2e+20, "valence_top_at": "Γ", "distance_to_the_next_valence_band_eV": 0.0}, "structure": {"cell": {"a": 4.087, "b": 15.264, "c": 10.752}, "sites": [["Cs", "4c", 0, 0.2635, 0.25], ["Y", "4a", 0, 0, 0], ["Mg", "4c", 0, 0.542, 0.25], ["S", "4c", 0, 0.9521, 0.25], ["S", "8f", 0, 0.3844, 0.5535]], "relaxed_in": "r²SCAN+rVV10", "starting_structure": "a calculated one from the Open Quantum Materials Database"}, "ground_state": {"method": "r²SCAN+rVV10", "program": "dft", "energy_above_hull_meV_per_atom": 40, "magnetic_order": "none"}, "notes_on_the_results": {"notes": ["HSE06 puts the conduction bottom at zone-boundary point k = (0, 1, 0), so the electrons' masses may differ from these."]}, "run_times": {"this_property": ["r²SCAN+rVV10 single point with band energies, 6 runs (12 atoms, 48 k-points): from 5 s (bands at 42 k-points) to 28 s (bands at 236 k-points) on 16 vCPUs, summing to 77 s.", "r²SCAN+rVV10 single point with band energies (12 atoms, 48 k-points, bands at 1 k-point): 13 s on 4 vCPUs (Intel Xeon).", "BoltzTraP2, band interpolation and Boltzmann transport (12 atoms, 7 bands, 669 irreducible k-points): 24 s on 4 vCPUs (AMD EPYC).", "Together these used 23 vCPU-minutes."]}}